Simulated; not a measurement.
{"formula": "Pd2AsSe", "space_group": "P2_1/c", "property": "orbital make-up of the electronic states", "method": {"name": "r²SCAN, with Löwdin's projections of the states", "program": "our DFT code", "known_error": "In our tests on 61 crystals, our DFT code and VASP agreed within 0.05 eV on a centre and 1 point on a share nine times in ten, but another choice of orbitals often changes a share by 10 to 60% of itself, and typically moves a centre by 0.1 eV, or by 0.3 for an early metal's d and 0.7 for a metal's p."}, "notes": ["Our DFT code projects the states on free atoms' orbitals, made orthogonal by Löwdin's method, and our own script averages over energy, so counts and shares are approximate.", "A shell's centre is the mean energy of the middle 80% of its filled states, over all its element's atoms, and its marks are the means around their 10% and 90% points. Its count includes its share of the bonds, so a formally empty shell has one too.", "Energies are from the Fermi level, and states are counted down to −12 eV, or −17 for As 4s, As 4p and Se 4p. A shell may have gaps between its marks, so its centre is a mean and needn't be a level. Weight in a distant band can pull a mark far out, and the centre too.", "Densities of states are of both spins, and are converged to about 5%, except beside narrow peaks and in dips. Those at the Fermi level are averaged over about 0.1 eV, so beside a steep edge they take in its tail.", "The rest of the states lies in shells that aren't named, such as most elements' outer s, or in no orbital, as between the atoms. Most metals' empty p shells aren't projected on, so their neighbours' counts and shares take in part of that weight.", "These states are calculated without spin–orbit coupling, which would split Se 4p."], "structure": {"cell": {"a": 7.973, "b": 6.297, "c": 5.832, "beta": 96.69}, "sites": [["Pd", "4e", 0.1137, 0.2077, 0.0038], ["Pd", "4e", 0.3374, 0.7216, 0.5615], ["As", "4e", 0.1113, 0.5834, 0.8163], ["Se", "4e", 0.3651, 0.0734, 0.7743]], "relaxed_in": "r²SCAN", "starting_structure": "a calculated one from the Alexandria database"}, "values": {"filled_shells": {"Pd 4d": {"electrons_per_atom": 9.1, "centre_eV": -3.44, "lower_mark_eV": -5.5, "upper_mark_eV": -1.6}, "As 4s": {"electrons_per_atom": 1.7, "centre_eV": -11.49, "lower_mark_eV": -12.7, "upper_mark_eV": -4.0}, "As 4p": {"electrons_per_atom": 3.3, "centre_eV": -4.29, "lower_mark_eV": -6.4, "upper_mark_eV": -0.9}, "Se 4p": {"electrons_per_atom": 4.4, "centre_eV": -3.9, "lower_mark_eV": -6.1, "upper_mark_eV": -0.9}}, "states_at_the_fermi_level_per_eV_per_atom": 0.46, "mean_states_per_eV_per_atom_in_ranges_from_the_fermi_level": {"−1.5 to 0 eV": 0.54, "−0.3 to 0 eV": 0.49, "0 to 0.3 eV": 0.43, "0 to 1.5 eV": 0.45}, "shares_at_the_fermi_level_percent": {"Pd 4d": 39, "Se 4p": 26, "As 4p": 24, "As 4s": 5, "the rest": 6}, "states_at_the_fermi_level_per_eV_per_atom_of_its_element": {"Pd 4d": 0.36, "As 4s": 0.089, "As 4p": 0.45, "Se 4p": 0.49}}, "ground_state": {"method": "r²SCAN", "program": "our DFT code", "energy_above_hull_meV_per_atom": 50, "magnetic_order": "none"}, "notes_on_the_results": {"notes": ["Within 1.5 eV of the Fermi level the density of states, per eV and atom and averaged over about 0.1 eV, is highest (0.69) at the lower end of that range. Within 1.5 eV of the Fermi level it is lowest (0.40) at −0.50 eV."]}, "run_times": {"this_property": ["Our DFT code, r²SCAN single point with density of states (16 atoms, 180 k-points, 1,188-point k-mesh for the density of states): 2.0 min on 16 vCPUs (Intel Xeon)."]}}